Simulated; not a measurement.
{"series": "The ions of ScCp2X, in the gas", "what_changes": "the ligand X", "about": "These values are gathered from the members' own records, and the series may have further members that aren't given here. A pair of members is compared in the methods that have both. The methods disagree on it if two put it in opposite orders, each by more than any stated margin, and it's otherwise too close to tell if one is within that margin. Signs are counted likewise. A percentage is null where the mean size is within the margin. Agreement between methods doesn't show that they're right.", "quantities": [{"quantity": "the vertical ionisation energy, in eV", "methods_and_checks": ["Single points in PySCF, in a triple-zeta basis with diffuse functions (quadruple zeta for CCSD(T)), on ωB97X-D3(BJ) structures, with a shared spin–orbit shift and, unless the value is vertical, zero-point energy. A member may never have been made. The check that follows covers only the members that are marked as within it. On 24 measured vertical ionisation energies of transition metals' compounds (d⁰ and d¹⁰ halides and oxides, metallocenes and two carbonyls), ωB97M-V is off by a mean of 0.22 eV (2.3%), which passes the limit of 5% that was set beforehand, as do its trends."], "members": [{"member": "ScCp3 (X = Cp)", "ωB97M-V": 6.96, "PBE0-D3(BJ)": 6.64, "r²SCAN-D4": 6.52, "B2GP-PLYP-D3(BJ)": 6.73}, {"member": "ScCp2H (X = H)", "ωB97M-V": 8.59, "PBE0-D3(BJ)": 8.32, "r²SCAN-D4": 8.24, "B2GP-PLYP-D3(BJ)": 8.38}, {"member": "ScCp2(SiH3) (X = SiH3, silyl)", "ωB97M-V": 7.7, "PBE0-D3(BJ)": 7.48, "r²SCAN-D4": 7.43, "B2GP-PLYP-D3(BJ)": 7.55}, {"member": "ScCp2Br (X = Br)", "ωB97M-V": 8.3, "PBE0-D3(BJ)": 7.94, "r²SCAN-D4": 7.79, "B2GP-PLYP-D3(BJ)": 8.09}, {"member": "ScCp2(SH) (X = SH, sulfanyl)", "ωB97M-V": 8.51, "PBE0-D3(BJ)": 8.22, "r²SCAN-D4": 8.06, "B2GP-PLYP-D3(BJ)": 8.44}], "agreement": {"margin": 0.05, "all methods": {"on_each_member's_sign": {"agree": 5, "disagree": 0}, "on_each_pair's_order": {"agree": 9, "disagree": 1}}, "PBE0-D3(BJ) against ωB97M-V": {"on_each_member's_sign": {"agree": 5, "disagree": 0}, "on_each_pair's_order": {"agree": 10, "disagree": 0}, "mean_difference": -0.292, "mean_absolute_difference_as_percent_of_the_mean_size": 3.6, "mean_absolute_difference_in_changes_between_members_as_percent_of_their_mean_size": 8.1}, "r²SCAN-D4 against ωB97M-V": {"on_each_member's_sign": {"agree": 5, "disagree": 0}, "on_each_pair's_order": {"agree": 10, "disagree": 0}, "mean_difference": -0.404, "mean_absolute_difference_as_percent_of_the_mean_size": 5.0, "mean_absolute_difference_in_changes_between_members_as_percent_of_their_mean_size": 14.3}, "B2GP-PLYP-D3(BJ) against ωB97M-V": {"on_each_member's_sign": {"agree": 5, "disagree": 0}, "on_each_pair's_order": {"agree": 9, "disagree": 1}, "mean_difference": -0.174, "mean_absolute_difference_as_percent_of_the_mean_size": 2.2, "mean_absolute_difference_in_changes_between_members_as_percent_of_their_mean_size": 9.3}}}, {"quantity": "the adiabatic ionisation energy, in eV", "methods_and_checks": ["Single points in PySCF, in a triple-zeta basis with diffuse functions (quadruple zeta for CCSD(T)), on ωB97X-D3(BJ) structures, with a shared spin–orbit shift and, unless the value is vertical, zero-point energy. A member may never have been made. Each ion has the lowest form that any start reached. Other isomers weren't searched for, and may lie lower. The check that follows covers only the members that are marked as within it. On 23 measured adiabatic ionisation energies of transition metals' compounds (small oxides, carbonyls, Cp compounds and three monofluorides), ωB97M-V is off by a mean of 0.22 eV (2.9%), which passes the limit of 5% that was set beforehand, as do its trends."], "members": [{"member": "ScCp3 (X = Cp)", "ωB97M-V": 6.81, "PBE0-D3(BJ)": 6.52, "r²SCAN-D4": 6.43, "B2GP-PLYP-D3(BJ)": 6.6}, {"member": "ScCp2H (X = H)", "note": "ScCp2H⁺ has 1 new C–H contact at a bonding distance (1.14 Å). So this value isn't comparable with an intact ion's.", "ωB97M-V": 7.0, "PBE0-D3(BJ)": 6.76, "r²SCAN-D4": 6.76, "B2GP-PLYP-D3(BJ)": 7.02}, {"member": "ScCp2(SiH3) (X = SiH3, silyl)", "note": "ScCp2(SiH3)⁺ has 1 new Sc–H contact at a bonding distance (2.28 Å). So this value isn't comparable with an intact ion's.", "ωB97M-V": 7.05, "PBE0-D3(BJ)": 6.89, "r²SCAN-D4": 6.84, "B2GP-PLYP-D3(BJ)": 6.92}, {"member": "ScCp2Br (X = Br)", "ωB97M-V": 8.09, "PBE0-D3(BJ)": 7.84, "r²SCAN-D4": 7.72, "B2GP-PLYP-D3(BJ)": 8.03}, {"member": "ScCp2(SH) (X = SH, sulfanyl)", "ωB97M-V": 7.9, "PBE0-D3(BJ)": 7.66, "r²SCAN-D4": 7.62, "B2GP-PLYP-D3(BJ)": 7.79}], "agreement": {"margin": 0.05, "all methods": {"on_each_member's_sign": {"agree": 5, "disagree": 0}, "on_each_pair's_order": {"agree": 9, "disagree": 1}}, "PBE0-D3(BJ) against ωB97M-V": {"on_each_member's_sign": {"agree": 5, "disagree": 0}, "on_each_pair's_order": {"agree": 9, "disagree": 0, "too_close_to_tell": 1}, "mean_difference": -0.236, "mean_absolute_difference_as_percent_of_the_mean_size": 3.2, "mean_absolute_difference_in_changes_between_members_as_percent_of_their_mean_size": 7.8}, "r²SCAN-D4 against ωB97M-V": {"on_each_member's_sign": {"agree": 5, "disagree": 0}, "on_each_pair's_order": {"agree": 9, "disagree": 0, "too_close_to_tell": 1}, "mean_difference": -0.296, "mean_absolute_difference_as_percent_of_the_mean_size": 4.0, "mean_absolute_difference_in_changes_between_members_as_percent_of_their_mean_size": 13.6}, "B2GP-PLYP-D3(BJ) against ωB97M-V": {"on_each_member's_sign": {"agree": 5, "disagree": 0}, "on_each_pair's_order": {"agree": 9, "disagree": 0, "too_close_to_tell": 1}, "mean_difference": -0.098, "mean_absolute_difference_as_percent_of_the_mean_size": 1.4, "mean_absolute_difference_in_changes_between_members_as_percent_of_their_mean_size": 15.3}}}, {"quantity": "the adiabatic electron affinity, in eV", "methods_and_checks": ["Single points in PySCF, in a triple-zeta basis with diffuse functions (quadruple zeta for CCSD(T)), on ωB97X-D3(BJ) structures, with a shared spin–orbit shift and, unless the value is vertical, zero-point energy. A member may never have been made. Each ion has the lowest form that any start reached. Other isomers weren't searched for, and may lie lower. The check that follows covers only the members that are marked as within it. On 36 measured adiabatic electron affinities of transition metals' compounds (mostly oxides and carbonyls, with only two halides), ωB97M-V is off by a mean of 0.20 eV (9.8%), which passes the limit of 12% that was set beforehand, as do its trends."], "members": [{"member": "ScCp3 (X = Cp)", "ωB97M-V": 0.66, "PBE0-D3(BJ)": 0.6, "r²SCAN-D4": 0.67, "B2GP-PLYP-D3(BJ)": 0.44}, {"member": "ScCp2H (X = H)", "ωB97M-V": 0.3, "PBE0-D3(BJ)": 0.31, "r²SCAN-D4": 0.42, "B2GP-PLYP-D3(BJ)": 0.18}, {"member": "ScCp2(SiH3) (X = SiH3, silyl)", "ωB97M-V": 0.77, "PBE0-D3(BJ)": 0.76, "r²SCAN-D4": 0.85, "B2GP-PLYP-D3(BJ)": 0.61}, {"member": "ScCp2Br (X = Br)", "ωB97M-V": 0.81, "PBE0-D3(BJ)": 0.77, "r²SCAN-D4": 0.85, "B2GP-PLYP-D3(BJ)": 0.63}, {"member": "ScCp2(SH) (X = SH, sulfanyl)", "ωB97M-V": 0.6, "PBE0-D3(BJ)": 0.57, "r²SCAN-D4": 0.65, "B2GP-PLYP-D3(BJ)": 0.44}], "agreement": {"margin": 0.05, "all methods": {"on_each_member's_sign": {"agree": 5, "disagree": 0}, "on_each_pair's_order": {"agree": 8, "disagree": 0, "too_close_to_tell": 2}}, "PBE0-D3(BJ) against ωB97M-V": {"on_each_member's_sign": {"agree": 5, "disagree": 0}, "on_each_pair's_order": {"agree": 8, "disagree": 0, "too_close_to_tell": 2}, "mean_difference": -0.026, "mean_absolute_difference_as_percent_of_the_mean_size": 4.8, "mean_absolute_difference_in_changes_between_members_as_percent_of_their_mean_size": 14.3}, "r²SCAN-D4 against ωB97M-V": {"on_each_member's_sign": {"agree": 5, "disagree": 0}, "on_each_pair's_order": {"agree": 8, "disagree": 0, "too_close_to_tell": 2}, "mean_difference": 0.06, "mean_absolute_difference_as_percent_of_the_mean_size": 9.6, "mean_absolute_difference_in_changes_between_members_as_percent_of_their_mean_size": 21.8}, "B2GP-PLYP-D3(BJ) against ωB97M-V": {"on_each_member's_sign": {"agree": 5, "disagree": 0}, "on_each_pair's_order": {"agree": 8, "disagree": 0, "too_close_to_tell": 2}, "mean_difference": -0.168, "mean_absolute_difference_as_percent_of_the_mean_size": 26.8, "mean_absolute_difference_in_changes_between_members_as_percent_of_their_mean_size": 18.5}}}, {"quantity": "the peak of the total cross section for ionisation by electrons, in Å²", "methods_and_checks": ["The binary-encounter-Bethe (BEB) model, on PySCF's Hartree–Fock orbitals with its threshold moved to DFT's ionisation energy, or on G₀W₀'s levels from ωB97X-D3(BJ). Both have core potentials beyond Ne. On 1 measured peak cross section of a transition metal's compound, BEB on Hartree–Fock's levels is off by 0.30 Å² (2.0%), but that is too few to judge."], "members": [{"member": "ScCp3 (X = Cp)", "BEB on Hartree–Fock's levels": 36.1, "BEB on G₀W₀'s levels": 41.4}, {"member": "ScCp2H (X = H)", "BEB on Hartree–Fock's levels": 25.6, "BEB on G₀W₀'s levels": 28.5}, {"member": "ScCp2(SiH3) (X = SiH3, silyl)", "BEB on Hartree–Fock's levels": 29.3, "BEB on G₀W₀'s levels": 33.0}, {"member": "ScCp2Br (X = Br)", "BEB on Hartree–Fock's levels": 28.4, "BEB on G₀W₀'s levels": 32.2}, {"member": "ScCp2(SH) (X = SH, sulfanyl)", "BEB on Hartree–Fock's levels": 28.7, "BEB on G₀W₀'s levels": 32.5}], "agreement": {"BEB on G₀W₀'s levels against BEB on Hartree–Fock's levels": {"on_each_member's_sign": {"agree": 5, "disagree": 0}, "on_each_pair's_order": {"agree": 10, "disagree": 0}, "mean_difference": 3.9, "mean_absolute_difference_as_percent_of_the_mean_size": 13.2, "mean_absolute_difference_in_changes_between_members_as_percent_of_their_mean_size": 22.4}}}, {"quantity": "the mean static electronic polarisability, in Å³", "methods_and_checks": ["ωB97M-V without its VV10 term, in PySCF, with all electrons in x2c-TZVPPall and diffuse functions. The polarisability is the electronic part alone, from the dipole in small static fields. The check that follows covers only the members that are marked as within it. On 16 measured polarisabilities (of hydrides, halides, three metallocenes and OsO4), ωB97M-V is off by a mean of 0.31 Å³ (3.6%), which passes the limit of 6% that was set beforehand, as do its trends."], "members": [{"member": "ScCp3 (X = Cp)", "ωB97M-V": 27.8}, {"member": "ScCp2H (X = H)", "ωB97M-V": 20.3}, {"member": "ScCp2(SiH3) (X = SiH3, silyl)", "ωB97M-V": 25.1}, {"member": "ScCp2Br (X = Br)", "ωB97M-V": 23.0}, {"member": "ScCp2(SH) (X = SH, sulfanyl)", "ωB97M-V": 23.2}]}]}